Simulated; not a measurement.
{"formula": "Ba5Ru2O9(O2)", "space_group": "C2/c", "property": "band gap", "method": {"name": "HSE06, without phonons or spin–orbit coupling", "program": "dft", "known_error": "In our one test on a magnet of a 4d or 5d metal HSE06's gap was about 2 eV wider than the measured one, and in 44 magnetic insulators of 3d metals it missed by 0.7 eV on average."}, "notes": ["Whether the gap is direct is judged in the zone of the magnetic cell, which is twice as large as the crystal's primitive cell and folds its bands.", "Excitations within a partly filled d shell can absorb light far below this gap.", "The remaining notes are on the crystal's structure and ground state.", "r²SCAN can choose the wrong magnetic order, or give one to a crystal that really has none."], "caution": "The crystal's structure or ground state is in some doubt; see the notes after the results.", "structure": {"cell": {"a": 5.982, "b": 10.311, "c": 18.093, "beta": 91}, "sites": [["Ba", "4e", 0, 0.1645, 0.25], ["Ba", "8f", -0.001, 0.4995, 0.3613], ["Ba", "8f", 0.0061, 0.165, 0.4833], ["Ru", "8f", 0.0051, 0.1677, 0.6739], ["O", "4e", 0, 0.6837, 0.25], ["O", "8f", 0.0091, 0.011, 0.6206], ["O", "8f", 0.1073, 0.4637, 0.5001], ["O", "8f", 0.2209, 0.2435, 0.8872], ["O", "8f", 0.2214, 0.0955, 0.7526], ["O", "8f", 0.2413, 0.2445, 0.6219]], "relaxed_in": "r²SCAN", "starting_structure": "a calculated one from the Alexandria database"}, "values": {"band_gap_eV": 2.72, "gap_type": "direct", "least_direct_gap_eV": 2.72}, "ground_state": {"method": "r²SCAN", "program": "dft", "energy_above_hull_meV_per_atom": 0, "band_gap_eV": 1.46, "magnetic_order": "antiferromagnetic"}, "notes_on_the_results": {"notes": ["The remaining notes are on the crystal's structure and ground state.", "Against the structure on which the magnetic orders were first compared, the lowest one's relaxation strains the crystal by up to 1.6% and shifts atoms by up to 0.11 Å.", "The ground state leaves out spin–orbit coupling, which is strong on Ru, and can change or remove the moments, and with them the order and any gap."]}, "run_times": {"this_property": ["HSE06 single point with band energies (72 atoms, 6 k-points, bands at 3 k-points, spin-polarised): 2.0 min on 32 vCPUs (AMD EPYC)."]}}